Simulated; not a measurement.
{"formula": "MgSb2F12", "space_group": "P-1", "property": "barrier to an ion's migration", "of": {"ion": "Mg", "charge": 2, "mechanism": "vacancy", "path": "the easiest"}, "method": {"name": "r²SCAN+rVV10 in a supercell, on paths from nudged elastic bands in the learned potential PET-MAD", "program": "The DFT code, with UPET 0.3.1 and ASE 3.30 for the paths", "known_error": "For doubly charged ions in crystals without moments we have compared only four barriers with measurements, which plain r²SCAN missed by 0.1 to 0.3 eV, three of them too low."}, "notes": ["The barrier is the least energy, above the lowest form of one isolated vacancy, at which the hops that were found join into an endless path. The energy to make the vacancy, its binding to other defects, and zero-point motion are left out.", "The supercell has 60 atoms and repeats every 9.8 Å, with the crystal's lattice held. The vacancy is made by removing Mg²⁺, against a uniform background charge, so no polaron goes with it.", "The potential's own figures come from structures that the learned potential PET-MAD relaxed and DFT didn't. The potential was trained on r²SCAN, and has no notion of charge.", "Within one search, any second potential only recalculates the energies, with no atom moved, and its figures aren't given here.", "The search follows a limited number of forms and hops, and can miss a lower path.", "Fixed settings of the search for hops, unless a run says otherwise: BFGS relaxes the defect's forms to 0.015 eV/Å or for 150 steps, whichever comes first. Each hop is first relaxed halfway along, in up to 5 of the roomiest ways past the atoms in between. Only hops that may bear on a barrier, and a few more, get a band, by one of those ways. Another way gets one only if its middle lies below that band's top, so a lower way can be missed. A band starts with 5 to 9 images between its ends, and has springs of 1 eV/Å² and the improved tangent. FIRE moves it to 0.3 eV/Å or for 25 steps, and then, with its top image climbing and looser limits for the others, to 0.04 eV/Å or for 80 steps. A band that passes a resting place is split there. A top image that hasn't settled is then moved on its own, by BFGS. A hop is given up if its ends relax to other places, if over 0.12 eV/Å is left on its top image, or if an atom jumps over 2.2 Å between images. In a larger cell BFGS relaxes each form and saddle to 0.01 eV/Å or for 110 steps, with a saddle kept from moving along its unstable mode, or along its band if none is found. It counts as lost there if its fastest atom's distance to one of its 4 nearest neighbours changes by over 0.3 Å. Any band still running 120 minutes into the search is stopped, and so is any relaxation at 180 minutes.", "Fixed settings of the denser bands in PET-MAD: up to 12 hops that still have no saddle, and may decide the easiest path or the barrier that was asked for, get such bands from two starts, and keep the lower. Those have 7 to 35 images between their ends, whatever number the run has set, and springs of 5 eV/Å². FIRE moves them whole for up to 250 steps, and only then do their top images climb, by BFGS. They are given up 220 minutes into the search, and in this potential the search's other two limits on time are 180 minutes longer than usual.", "Fixed settings of DFT's correction of a hop: it takes up to 10 quasi-Newton steps, which start from the potential's force constants and move no atom over 0.2 Å. They end once the next is predicted to change the energy by under 0.02 eV, or 0.06 after the last that is allowed, and that change is added. A saddle whose first forces reach 0.15 eV/Å (rms) is also tested by a step off it, if any step is left.", "The values leave out spin–orbit coupling.", "The remaining notes are on the crystal's structure and ground state.", "The gap of a halide in r²SCAN+rVV10 is typically 25 to 35% too narrow, by our tests."], "caution": "Some of these results are doubtful; see the notes after them.", "structure": {"cell": {"a": 4.933, "b": 5.337, "c": 8.507, "alpha": 74.33, "beta": 89.59, "gamma": 63}, "sites": [["Mg", "1a", 0, 0, 0], ["Sb", "2i", 0.2654, 0.5104, 0.7337], ["F", "2i", 0.0092, 0.7339, 0.8724], ["F", "2i", 0.0345, 0.2604, 0.4468], ["F", "2i", 0.0737, 0.26, 0.807], ["F", "2i", 0.4502, 0.7464, 0.0636], ["F", "2i", 0.4575, 0.7456, 0.7112], ["F", "2i", 0.4617, 0.7467, 0.3708]], "relaxed_in": "r²SCAN+rVV10", "starting_structure": "a guess, made by putting other elements into another crystal's structure, and relaxing or resizing it with learned potentials"}, "values": {"barrier_eV": 1.8, "path_crosses_the_crystal": "along a", "hops_calculated_in_DFT": [{"between": "two Mg sites", "length_Å": 4.93, "direction": "along a", "saddle_above_the_lowest_form_eV": 1.8}, {"between": "two Mg sites", "length_Å": 5.34, "direction": "along b", "saddle_above_the_lowest_form_eV": 2.1}], "neighbours_of_the_moving_ion": {"at_the_limiting_saddle": "5 F at 1.83 to 2.11 Å", "nearest_other_atom_there": "F at 2.77 Å", "nearest_F_there_had_they_not_moved": "1.47 to 2.44 Å", "nearest_F_when_it_is_on_its_lattice_site": "6 at 1.99 Å"}, "by_the_learned_potential_alone": {"barrier_without_size_correction_eV": null, "energies_along_the_limiting_hop_without_size_correction_eV": [0.0, 0.31, 1.09, 1.44, 1.15, 0.98, 1.12, 1.31, 0.97, 0.32, 0.0], "limiting_hop_bows_by_Å": 1.4}}, "ground_state": {"method": "r²SCAN+rVV10", "program": "dft", "energy_above_hull_meV_per_atom": 0, "magnetic_order": "none"}, "notes_on_the_results": {"notes": ["The barrier isn't corrected for the strain between the defect and its periodic copies, which is often worth 0.1 eV. The potential's correction, from a cell of 300 atoms (14.7 Å), wasn't applied, since its energies shift there against each other by up to 0.41 eV, which is more than strain would explain, so the cell's size may matter more than usual. With the larger cell's energies, the potential's own barrier would go from 1.44 to 1.03 eV. No elastic band was run there, and its forms and saddles were only relaxed again, so one of them may have turned into another. By a sum over point charges, the charge's interaction with its copies makes the barrier too high by about 1.9 eV divided by the static permittivity, which wasn't calculated.", "In the potential, and before any correction for the cell's size, the limiting hop has a resting place on the way, 0.45 eV below the saddle.", "On the potential's vacancy and saddle, r²SCAN+rVV10 found forces of 0.17 eV/Å (rms). Relaxing them in r²SCAN+rVV10 moved atoms by up to 0.10 Å. That took 1 step for the vacancy and 1 step for the saddle.", "Of 3 candidate hops, the potential has a finished band for each. With no correction for the cell's size, it has the limiting hop's top at 1.44 eV. The lowest hop that this calculation left to the potential is one of 5.38 Å along [1 −1 0], with its top at 2.02 eV by a path that bows 2.2 Å.", "No barrier is given for all three directions, since Mg's sites don't join up in all three directions by hops of up to 7.3 Å, the longest that the search follows in so small a supercell.", "The potential's own barrier has no value, since the top of a hop that may decide the barrier changes from 1.44 to 1.03 eV between supercells of 60 and 300 atoms. Taken as they stand, its energies give 1.44 eV in this supercell."]}, "run_times": {"this_property": ["The learned potential PET-MAD, relaxations and nudged elastic bands for a vacancy's hops, then single points of the smaller cell in PET-OMat (59 atoms, at least 3 paths, minima and saddles relaxed again with 299 atoms): 23 min on 16 vCPUs (AMD EPYC).", "The learned potential PET-MAD, finite-difference Hessian to precondition DFT's steps, 3 runs (59 atoms): 43 to 64 s each on 4 vCPUs, summing to 2.6 min.", "r²SCAN+rVV10 single point, 8 runs (59 atoms, 1 k-point, charged cell): 10 to 14 s each on 4 vCPUs, summing to 1.7 min.", "Together these used 6.5 vCPU-hours."]}}